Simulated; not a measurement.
{"formula": "HfTiIrPd", "space_group": "F-43m", "property": "Mössbauer parameters", "of": {"nucleus": "193Ir"}, "method": {"name": "r²SCAN", "program": "dft", "known_error": "In our tests its isomer shifts missed 7 measured ones by 0.12 mm/s on average, of a range of 2.5, but none was in an alloy."}, "notes": ["The parameters are for atoms at rest. They are calculated with harder PAW data than usual. Velocities are for the γ ray of 73 keV.", "The isomer shift is against Ir metal, from the density at the nucleus by a straight line that is fitted to the measured shifts of 7 sites. So few sites make the known error itself unsure, and five of them are complex ions, which we calculated in salts of our own choice.", "The values leave out spin–orbit coupling."], "structure": {"cell": {"a": 6.419}, "sites": [["Hf", "4a", 0, 0, 0], ["Ti", "4b", 0.5, 0.5, 0.5], ["Ir", "4c", 0.25, 0.25, 0.25], ["Pd", "4d", 0.75, 0.75, 0.75]], "relaxed_in": "r²SCAN", "starting_structure": "a calculated one from the Alexandria database"}, "values": {"sites": {"Ir": {"isomer_shift_mm_per_s": 2.14, "quadrupole_splitting_mm_per_s": 0}}}, "ground_state": {"method": "r²SCAN", "program": "dft", "energy_above_hull_meV_per_atom": 120, "magnetic_order": "none"}, "notes_on_the_results": {"notes": ["By Löwdin's projections, Ir's d orbitals hold 7.98 electrons. These counts move charge from anions to cations, so they compare only between sites with like neighbours, and to about 0.03 electron."]}, "run_times": {"this_property": ["r²SCAN single point with electric field gradients, 2 runs (4 atoms, 800 eV cutoff): 49 s (18×18×18 k-mesh) and 1.7 min (25×25×25 k-mesh) on 4 vCPUs (Intel Xeon).", "r²SCAN single point (4 atoms, 15×15×15 k-mesh): 18 s on 4 vCPUs (AMD EPYC).", "Together these used 11 vCPU-minutes."]}}